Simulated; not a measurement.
{"formula": "SrCaCd2O4", "space_group": "Cmmm", "property": "orbital make-up of the electronic states", "method": {"name": "r²SCAN, with Löwdin's projections of the states", "program": "our DFT code", "known_error": "In our tests on 61 crystals, our DFT code and VASP agreed within 0.05 eV on a centre and 1 point on a share nine times in ten, but another choice of orbitals often changes a share by 10 to 60% of itself, and typically moves a centre by 0.1 eV, or by 0.3 for an early metal's d and 0.7 for a metal's p."}, "notes": ["Our DFT code projects the states on free atoms' orbitals, made orthogonal by Löwdin's method, and our own script averages over energy, so counts and shares are approximate.", "A shell's centre is the mean energy of the middle 80% of its filled states, over all its element's atoms, and its marks are the means around their 10% and 90% points. Its count includes its share of the bonds, so a formally empty shell has one too.", "What a shell has below the lowest energy that is counted, as in the 2s bands of N, O and F, is left out, so its count can be short.", "In our tests against measurement (in arXiv:1505.05245 and arXiv:2007.11150), r²SCAN put the d states of Zn and Cd 1.6 to 3.2 eV too high.", "Energies are from the valence-band top, and states are counted down to −12 eV, or −17 for Cd 4d. A shell may have gaps between its marks, so its centre is a mean and needn't be a level. Weight in a distant band can pull a mark far out, and the centre too.", "The shares of the highest filled and the lowest empty state are means over any states that are degenerate with them. Those within 0.3 eV can differ, since a flatter band nearby can outweigh that state.", "The empty d shells of Sr and Ca are projected on for the shares, and not for the counts.", "The d shells of Sr and Ca are wide enough to take in part of the neighbours' states, so their weight in the filled states can be too high.", "The remaining notes are on the crystal's structure and ground state.", "The gap of an oxide of Zn, Cd, In or tetravalent Sn in r²SCAN is often half the real one."], "caution": "Some of these results are doubtful; see the notes after them.", "structure": {"cell": {"a": 6.861, "b": 9.642, "c": 3.423}, "sites": [["Sr", "2a", 0, 0, 0], ["Ca", "2b", 0.5, 0, 0], ["Cd", "4f", 0.25, 0.25, 0.5], ["O", "4h", 0.2617, 0, 0.5], ["O", "4i", 0, 0.2559, 0]], "relaxed_in": "r²SCAN", "starting_structure": "a calculated one, made by putting other elements into a structure from the Materials Project or the Crystallography Open Database and relaxing it with the learned potential PET-OMat"}, "values": {"filled_shells": {"Cd 4d": {"electrons_per_atom": 10.0, "centre_eV": -7.04, "lower_mark_eV": -7.3, "upper_mark_eV": -6.4}, "O 2p": {"electrons_per_atom": 5.3, "centre_eV": -1.62, "lower_mark_eV": -3.6, "upper_mark_eV": -0.6}}, "shares_within_0.3_eV_of_the_valence_band_top_percent": {"O 2p": 88, "Cd 4d": 9, "the rest": 2}, "shares_within_0.3_eV_of_the_conduction_band_bottom_percent": {"O 2p": 8, "Sr 4d": 1, "the rest": 90}, "shares_of_the_highest_filled_state_percent": {"O 2p": 88, "Cd 4d": 10, "the rest": 1}, "shares_of_the_lowest_empty_state_percent": {"Sr 4d": 1, "the rest": 98}}, "ground_state": {"method": "r²SCAN", "program": "our DFT code", "energy_above_hull_meV_per_atom": 29, "magnetic_order": "none"}, "notes_on_the_results": {"notes": ["The rest of the states lies in shells that aren't named, such as most elements' outer s, or in no orbital, as between the atoms. At the conduction-band bottom it is so large that the named shells are a poor description. Most metals' empty p shells aren't projected on, so their neighbours' counts and shares take in part of that weight."]}, "run_times": {"this_property": ["Our DFT code, r²SCAN single point with density of states, 2 runs (8 atoms, 324 k-points, 1,600-point k-mesh for the density of states): 16 to 22 s each on 16 vCPUs (Intel Xeon).", "Of these, the runs added for the analysis of the shells (methods run: r²SCAN) used 5.9 vCPU-minutes.", "Of these, the runs added for the analysis of the band edges (methods run: r²SCAN) used 4.3 vCPU-minutes.", "A calculation may also rest on runs that weren't added for it."]}}